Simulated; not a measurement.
{"formula": "La3GeS6", "space_group": "Cmc2_1", "property": "phonon spectrum", "method": {"name": "harmonic phonons by finite displacements in r²SCAN+rVV10", "program": "Our DFT code for the forces and phonopy 4.13 for the interpolation, with our own scripts for the force constants and sums", "known_error": "In our tests of r²SCAN, 11 of 136 crystals with a measured structure had an imaginary mode, and in 7 crystals whose lowest mode was at 20i to 73i cm⁻¹, VASP's lay within 9 cm⁻¹ of it."}, "notes": ["The force constants are from frozen waves at 6 distinct wavevectors, on a superlattice that is at least 13 Å across.", "The band gap in r²SCAN+rVV10 is too small for Born charges, so the LO–TO splitting is left out near Γ, and the top of each band of modes may be too low. So may the highest frequency, and any gap between the bands may be too wide or not be real.", "The zone's boundary is listed only where a wave doubles the cell.", "The dispersion's lines are in the reciprocal axes of the conventional cell, and run from Γ up to the wave that doubles the primitive cell. A point with * is interpolated, which is least sure for the lowest branches, and can make a real mode imaginary. Without the LO–TO splitting, its longitudinal modes may be too low at ζ = 0, and any interpolated point is less sure.", "A negative frequency is an imaginary one.", "Wavevectors q are in the reciprocal axes of the conventional cell. After ≡ comes the shortest equivalent one.", "The remaining notes are on the crystal's structure and ground state.", "r²SCAN+rVV10 can choose the wrong magnetic order, or give one to a crystal that really has none."], "caution": "Some of these results are doubtful; see the notes after them.", "structure": {"cell": {"a": 11.094, "b": 13.845, "c": 6.865}, "sites": [["La", "4a", 0, 0.1036, 0], ["La", "8b", 0.1861, 0.3989, 0.0681], ["Ge", "4a", 0, 0.3072, 0.6152], ["S", "4a", 0, 0.2814, 0.2546], ["S", "4a", 0, 0.4636, 0.7649], ["S", "8b", 0.1608, 0.0218, 0.2846], ["S", "8b", 0.1613, 0.2394, 0.7775]], "relaxed_in": "r²SCAN+rVV10", "starting_structure": "a calculated one from the Alexandria database"}, "values": {"has_imaginary_modes": true, "most_imaginary_frequency_cm-1": -81, "most_imaginary_at": "q = (0, 0, 1/2)", "highest_frequency_cm-1": 333, "optical_frequencies_at_gamma_cm-1": [-78, 56, 62, 68, 71, 72, 73, 80, 82, 87, 90, 97, 98, 101, 111, 114, 114, 121, 124, 144, 147, 162, 162, 164, 164, 177, 177, 177, 184, 184, 185, 189, 190, 192, 193, 204, 206, 207, 207, 213, 218, 225, 230, 231, 232, 237, 243, 260, 269, 273, 291, 297, 299, 312, 312, 316, 327], "frequencies_at_zone_boundary_cm-1": {"q = (0, 0, 1/2)": [-81, -81, 42, 42, 43, 43, 60, 60, 71, 71, 76, 76, 87, 87, 94, 94, 103, 103, 116, 116, 125, 125, 131, 131, 151, 151, 164, 164, 179, 179, 179, 179, 184, 184, 187, 187, 195, 195, 199, 199, 212, 212, 224, 224, 238, 238, 241, 241, 249, 249, 270, 270, 275, 275, 292, 292, 318, 318, 320, 320], "q = (1/2, 1/2, 1/2)": [-80, -80, 47, 47, 65, 65, 70, 70, 71, 71, 74, 74, 80, 80, 94, 94, 104, 104, 115, 115, 121, 121, 132, 132, 145, 145, 161, 161, 177, 177, 180, 180, 184, 184, 193, 193, 197, 197, 203, 203, 213, 213, 221, 221, 231, 231, 244, 244, 253, 253, 262, 262, 283, 283, 289, 289, 313, 313, 324, 324], "q = (1, 0, 1/2)": [-79, -79, 55, 55, 65, 65, 68, 68, 72, 72, 78, 78, 87, 87, 92, 92, 98, 98, 114, 114, 122, 122, 135, 135, 138, 138, 155, 155, 175, 175, 179, 179, 186, 186, 197, 197, 198, 198, 203, 203, 219, 219, 221, 221, 235, 235, 235, 235, 254, 254, 272, 272, 272, 272, 287, 287, 320, 320, 320, 320], "q = (1, 0, 0) ≡ (0, 1, 0)": [-55, 33, 46, 47, 48, 56, 60, 63, 68, 78, 78, 87, 91, 95, 98, 102, 106, 108, 114, 115, 115, 128, 132, 134, 135, 139, 150, 155, 171, 175, 180, 183, 185, 185, 186, 192, 196, 196, 205, 206, 211, 212, 218, 220, 220, 233, 236, 239, 241, 249, 254, 261, 264, 293, 299, 302, 311, 315, 322, 333], "q = (1/2, 1/2, 0)": [-21, 28, 41, 42, 48, 50, 69, 69, 78, 78, 81, 84, 87, 90, 93, 93, 101, 104, 106, 112, 115, 121, 134, 145, 146, 149, 159, 164, 168, 180, 181, 183, 184, 187, 189, 192, 193, 198, 202, 205, 205, 210, 214, 222, 226, 229, 233, 242, 245, 246, 254, 256, 274, 292, 296, 303, 309, 314, 327, 327]}, "dispersion_cm-1": {"(ζ, 0, 0)": {"ζ = 0": [-78, 0, 0, 0, 56, 62, 68, 71, 72, 73, 80, 82, 87, 90, 97, 98, 101, 111, 114, 114, 121, 124, 144, 147, 161, 162, 164, 164, 177, 177, 177, 184, 184, 185, 189, 190, 192, 193, 204, 206, 207, 207, 213, 218, 225, 230, 231, 232, 237, 243, 260, 269, 273, 291, 297, 299, 312, 312, 316, 327], "ζ = 1/2*": [-56, 20, 35, 37, 60, 62, 65, 69, 70, 75, 77, 86, 87, 89, 97, 100, 103, 105, 110, 114, 117, 128, 128, 133, 148, 152, 157, 163, 170, 178, 184, 184, 185, 187, 190, 191, 193, 194, 203, 206, 209, 211, 216, 219, 225, 228, 233, 242, 245, 247, 254, 254, 274, 294, 295, 300, 308, 319, 325, 327], "ζ = 1": [-55, 33, 46, 47, 48, 56, 60, 63, 68, 78, 78, 87, 91, 95, 98, 102, 106, 108, 114, 115, 115, 128, 132, 134, 135, 139, 150, 155, 171, 175, 180, 183, 185, 185, 186, 192, 196, 196, 205, 206, 211, 212, 218, 220, 220, 233, 236, 239, 241, 249, 254, 261, 264, 293, 299, 302, 311, 315, 322, 333]}, "(0, ζ, 0)": {"ζ = 0": [-78, 0, 0, 0, 56, 62, 68, 71, 72, 73, 80, 82, 87, 90, 97, 98, 101, 111, 114, 114, 121, 124, 144, 147, 161, 162, 164, 164, 177, 177, 177, 184, 184, 185, 189, 190, 192, 193, 204, 206, 207, 207, 213, 218, 225, 230, 231, 232, 237, 243, 260, 269, 273, 291, 297, 299, 312, 312, 316, 327], "ζ = 1/6*": [-79, 9, 10, 18, 55, 62, 66, 71, 71, 75, 81, 81, 86, 91, 95, 101, 102, 110, 111, 118, 120, 125, 143, 146, 161, 161, 161, 163, 176, 177, 178, 182, 184, 187, 188, 191, 192, 193, 204, 206, 206, 208, 213, 219, 225, 231, 231, 232, 238, 242, 260, 269, 273, 291, 296, 301, 312, 312, 316, 328], "ζ = 1/2*": [-73, 27, 28, 50, 52, 61, 63, 67, 71, 75, 79, 81, 90, 92, 93, 106, 106, 109, 110, 117, 127, 128, 137, 137, 144, 155, 156, 158, 171, 177, 181, 182, 182, 186, 187, 192, 193, 199, 203, 204, 206, 211, 216, 222, 222, 231, 235, 236, 238, 243, 259, 264, 269, 292, 297, 303, 312, 313, 317, 331], "ζ = 1": [-55, 33, 46, 47, 48, 56, 60, 63, 68, 78, 78, 87, 91, 95, 98, 102, 106, 108, 114, 115, 115, 128, 132, 134, 135, 139, 150, 155, 171, 175, 180, 183, 185, 185, 186, 192, 196, 196, 205, 206, 211, 212, 218, 220, 220, 233, 236, 239, 241, 249, 254, 261, 264, 293, 299, 302, 311, 315, 322, 333]}, "(0, 0, ζ)": {"ζ = 0": [-78, 0, 0, 0, 56, 62, 68, 71, 72, 73, 80, 82, 87, 90, 97, 98, 101, 111, 114, 114, 121, 124, 144, 147, 161, 162, 164, 164, 177, 177, 177, 184, 184, 185, 189, 190, 192, 193, 204, 206, 207, 207, 213, 218, 225, 230, 231, 232, 237, 243, 260, 269, 273, 291, 297, 299, 312, 312, 316, 327], "ζ = 1/4*": [-60, 13, 21, 27, 53, 63, 64, 66, 67, 69, 76, 80, 85, 89, 94, 96, 97, 103, 115, 116, 121, 125, 129, 140, 155, 156, 163, 163, 171, 177, 179, 179, 184, 185, 187, 190, 193, 196, 203, 205, 208, 212, 215, 224, 227, 231, 235, 238, 243, 249, 267, 267, 272, 286, 294, 295, 314, 317, 321, 324], "ζ = 1/2": [-81, -81, 42, 42, 43, 43, 60, 60, 71, 71, 76, 76, 87, 87, 94, 94, 103, 103, 116, 116, 125, 125, 131, 131, 151, 151, 164, 164, 179, 179, 179, 179, 184, 184, 187, 187, 195, 195, 199, 199, 212, 212, 224, 224, 238, 238, 241, 241, 249, 249, 270, 270, 275, 275, 292, 292, 318, 318, 320, 320]}}, "density_of_states": {"bin_width_cm-1": 20, "percent_of_modes": [0, 1, 5, 10, 9, 7, 6, 5, 6, 12, 8, 8, 5, 4, 4, 4, 3], "percent_imaginary": 2.8}, "mean_frequency_cm-1": null, "zero_point_energy_meV_per_atom": null, "vibrational_entropy_J_per_K_mol_atoms": null, "isochoric_heat_capacity_J_per_K_mol_atoms": null}, "ground_state": {"method": "r²SCAN+rVV10", "program": "our DFT code", "energy_above_hull_meV_per_atom": 98, "magnetic_order": "antiferromagnetic"}, "notes_on_the_results": {"notes": ["With so small a gap the electrons are smeared by 0.15 eV, as a metal's are, which can put some of them across it.", "There are imaginary modes at 6 of the 6 wavevectors that were calculated. The lowest calculated mode is 81i cm⁻¹ at q = (0, 0, 1/2). It has 92% of its kinetic energy on S, and moves the atoms mostly along c. S moves furthest. So the crystal would distort at 0 K, unless zero-point motion prevents it. Heat can make such a structure stable, which harmonic phonons can't show.", "The sums over the modes don't count as values, since they need every mode to be real. With every imaginary mode, which is 2.8% of all, taken as a real one of the same size, the sums over the zone give a mean frequency of 170 cm⁻¹, a zero-point energy of 31.5 meV per atom, and at 298 K an entropy of 34.4 and a heat capacity of 23.3 J/(K·mol of atoms).", "The forces are those of its calculated antiferromagnetic order at 0 K.", "The remaining notes are on the crystal's structure and ground state.", "In r²SCAN+rVV10, a gap as narrow as this crystal's is often half the real one, or less."]}, "run_times": {"this_property": ["Our DFT code, r²SCAN+rVV10 single point, 146 runs (spin-polarised): from 53 s (20 atoms, 128 k-points) to 10 min (40 atoms, 64 k-points) on 16 vCPUs, summing to 8.0 h.", "phonopy, phonon spectrum and thermal properties from given force constants (20 atoms): 2 s on 4 vCPUs (Intel Xeon).", "phonopy, phonon density of states from given force constants (20 atoms): 2 s on 4 vCPUs (Intel Xeon).", "phonopy, phonon dispersion from given force constants (20 atoms): 2 s on 4 vCPUs (Intel Xeon).", "Together these used 128 vCPU-hours."]}}